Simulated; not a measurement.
{"formula": "Li5MnI8", "space_group": "Cmmm", "property": "magnetic ordering temperature, exchange couplings and magnons", "method": {"name": "r²SCAN linear response, with a classical Monte Carlo", "program": "The DFT code and UppASD 6.0.2"}, "notes": ["These values belong to the calculated collinear order, which may well not be the real one, and another order would have others.", "The spins are turned slightly, with all the electrons free to relax, and the energy is mapped on E = −Σ J e·e over pairs of unit vectors, so a positive J favours parallel spins.", "The response leaves out the U with which the crystal was relaxed.", "The Curie–Weiss temperature is much rougher than an ordering temperature, and can have the wrong sign where couplings compete.", "A coupling's neighbours are the number of such pairs that an atom of its first site has, on average.", "The values leave out spin–orbit coupling.", "The remaining notes are on the crystal's structure and ground state.", "r²SCAN+U+rVV10 can choose the wrong magnetic order, or give one to a crystal that really has none."], "caution": "Some of these results are doubtful; see the notes after them.", "structure": {"cell": {"a": 8.3, "b": 11.992, "c": 8.26}, "sites": [["Li", "2a", 0, 0, 0], ["Li", "8m", 0.25, 0.25, 0.2451], ["Mn", "2d", 0, 0, 0.5], ["I", "4i", 0, 0.2578, 0], ["I", "4j", 0, 0.2461, 0.5], ["I", "8o", 0.2384, 0, 0.2607]], "relaxed_in": "r²SCAN+U+rVV10 (U = 1.7 eV on Mn)", "starting_structure": "a calculated one, made by putting other elements into a structure from the Materials Project or the Crystallography Open Database and relaxing it with the learned potential PET-OMat"}, "values": {"curie_temperature_K": 27, "mean_field_temperature_K": 36, "curie_weiss_temperature_K": 36, "model_keeps_the_order": true, "magnon_bandwidth_meV": 8.3, "mean_spins_with_what_they_induce_μB": {"Mn": 4.0}, "chief_couplings": [{"pair": "Mn–Mn", "distance_Å": 7.29, "neighbours": 4, "J_meV": -0.22}, {"pair": "Mn–Mn", "distance_Å": 8.26, "neighbours": 2, "J_meV": 2.01}, {"pair": "Mn–Mn", "distance_Å": 8.3, "neighbours": 2, "J_meV": 1.6}, {"pair": "Mn–Mn", "distance_Å": 11.02, "neighbours": 8, "J_meV": 0.21}, {"pair": "Mn–Mn", "distance_Å": 11.71, "neighbours": 4, "J_meV": 0.13}, {"pair": "Mn–Mn", "distance_Å": 16.76, "neighbours": 8, "J_meV": 0.11}]}, "ground_state": {"method": "r²SCAN+U+rVV10", "program": "dft", "energy_above_hull_meV_per_atom": 36, "magnetic_order": "ferromagnetic", "kind_of_order_is_decided_in_this_method": false}, "notes_on_the_results": {"notes": ["An oxide or a halide without a gap is often a false metal, whose couplings can be far from the real crystal's.", "In this calculation it is a metal.", "All of one atom's couplings add up to: Mn +9.22 meV. The model fades them out between 12 and 24 Å, and each sum is of the faded ones, though the chief couplings are given whole.", "In the model this order is stable against every small turn, so no spiral, canting or other order lies lower.", "The magnons are from linear spin-wave theory without anisotropy, and the stiffness D of ħω = Dq² is 67 meV Å², the geometric mean of three principal values that run from 35 to 110. That is an exchange stiffness A of 0.26 pJ/m. But the long waves depend too much on distant couplings for that to be given as a value. The higher magnons would be broadened by the electrons' spin flips.", "The response is on a k-mesh of 216 points, with a smearing of 0.1 eV. The DFT code warned that this smearing is too wide for a gap on that mesh, so the couplings may be far from those at 0 K.", "A metal's distant couplings converge slowly. In our test on 142 metals of up to 16 atoms, by the force theorem, a k-mesh 1.5 times as fine, with the couplings faded out by 36 Å, changed the mean-field temperature by a median 1%. It changed those stiffnesses and magnon speeds that we would give as values by a median 3%, and one in ten by over 14%, and it reversed the order's stability against small turns in 9 of the metals.", "The remaining notes are on the crystal's structure and ground state.", "The magnetic order is undecided, since the lowest states are too close to rank with confidence.", "The crystal comes out as a metal with its U, which suits insulators: a U favours moments, and an order of charges or orbitals that would open a gap can be missed.", "Spin–orbit coupling takes the ground state's density of states at the Fermi level from 0.28 to 0.38 per eV per atom."]}, "run_times": {"this_property": ["r²SCAN single point (14 atoms, 48 k-points, spin-polarised, light settings): 74 s on 4 vCPUs (Intel Xeon).", "r²SCAN single point with exchange couplings (14 atoms, 216 k-points, spin-polarised): 9.0 min on 8 vCPUs (Intel Xeon).", "UppASD, classical Heisenberg Monte Carlo temperature scan with the model's ground state and spin waves (1 spin and 72 couplings per cell, supercells of some thousands of spins): 97 s on 2 vCPUs (AMD EPYC).", "Together these used 80 vCPU-minutes."]}}